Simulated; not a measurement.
{"fragment": "SiH3SiH", "formula": "Si2H4", "face": "NiSi(010)", "about": "Part of a network of reactions for the thermal atomic layer deposition of NiSi on itself. The slab was cut from the crystal at rev-vdW-DF2's lattice (a = 5.156, b = 3.364, c = 5.600 Å), and is 6.7 Å thick, with its lowest 40% of atoms held and Ni and Si outermost. In rev-vdW-DF2 its surface energy is 16% above that of the lowest face that was tried, (111), at chemical potentials midway between those of the film's equilibria with its two neighbouring solids. In rev-vdW-DF2's tests of this slab with Cl, CO and an adatom, a finer k-mesh than the energies' moved an energy of adsorption by up to 0.01 eV (0.9%), a wider cell (where the site was the same) by 0.05 eV (3.9%), and more held layers by 0.03 eV (2.3%), where the percentages are of those energies' mean size. Large adsorbates in the wide cell also shift the top atoms sideways, by up to 0.5 Å, which those tests don't cover. ", "method": "Plane-wave PAW DFT. rev-vdW-DF2 made the structures and vibrations, from starts that learned potentials proposed, and r²SCAN+rVV10, optB88-vdW and RPBE are single points on those structures. optB88-vdW is close kin to rev-vdW-DF2, so their agreement shows little, and RPBE has no dispersion, so it binds large fragments too weakly. A star marks what is adsorbed. Each fragment is alone in its cell on a clean face, where a film that grows is crowded and rough. Energies are electronic, with no zero-point energy unless they say so. The slab is Ni40Si40, with its lowest 32 atoms held, in a cell of 1.16 nm² by 25 Å, with a dipole correction. Its k-mesh is 2×2 shifted for structures and 3×3 shifted for energies, which are extrapolated from a Gaussian smearing of 0.2 eV. Each energy had a search for lower electronic states. rev-vdW-DF2's also tested for a magnet, and the other methods have spin only where it found one. Free molecules and solids were relaxed in rev-vdW-DF2 too, in cells and meshes of their own, and each method has one cutoff for them and the slab. Atoms count as bonded within 1.22 times the sum of their covalent radii plus 0.1 Å, and hollows of different stacking aren't told apart. Wavenumbers are with the slab held still, so by the reduced mass the stretch of a bond to one of its atoms is too low, by up to about half where that atom is much the lighter.", "search": "The learned potential PET-MAD relaxed 40 starts, which were made by docking it at random sites. It then tried 16 changes to the lowest. Another learned potential relaxed 96 more starts. DFT relaxed 5 of the proposed structures.", "known_errors": ["Against 9 binding energies of H, O and small molecules on Ru, Rh and Ir, derived from measurements, the mean absolute error was 0.33 eV (29% of the mean size) in rev-vdW-DF2, 0.49 (43%) in r²SCAN+rVV10, 0.33 (29%) in optB88-vdW and 0.29 (25%) in RPBE. In rev-vdW-DF2, all of them were too strong. RPBE's error is mostly that of NH₃ and two alkanes, which it binds too weakly or not at all. In rev-vdW-DF2, 7 differences between them of over 0.2 eV (0.61 on average) were 25% off, and 100% had the right sign. So rev-vdW-DF2 missed our pass mark (0.2 eV and 25%, with differences under 50% off and 85% right in sign). Trends between faces are barely tested. No measured case had a halogen, a precursor or a large ligand, or was on Mo or a compound.", "A random 75 early fragments were searched again, about three times as hard and from another seed. In rev-vdW-DF2 that found a state over 0.1 eV lower (3% of a mean formation energy) in 6 of them, by at most 0.8 eV. The larger ones among them had had about 50 to 65 starts on PET-MAD, where later ones have 112."], "first_starts_that_became_something_else_on_PET-MAD": {"SiH2SiH* + H*": 1}, "formation_energy_eV": {"reaction": "2 SiH4(g) → SiH3SiH* + 2 H2(g)", "rev-vdW-DF2": -1.66, "r²SCAN+rVV10": -1.94, "optB88-vdW": -1.44, "RPBE": -0.88, "range": "1.06 eV, 72% of their mean size (0.50 eV without RPBE)", "signs": "agree"}, "in_rev-vdW-DF2": {"bonded": "Si to 1 Ni and 2 Si; Si to 2 Ni; H to 1 Ni", "bonds_to_the_slab_Å": {"Si1–Si(s)": [2.29, 2.34], "Si1–Ni(s)": [2.41], "Si3–Ni(s)": [2.31, 2.39], "H5–Ni(s)": [1.63]}, "own_bonds_Å": {"Si1–H2": 1.5, "Si1–Si3": 2.6, "Si3–H4": 1.5, "Si3–H5": 1.69, "Si3–H6": 1.5}, "bader_charge_e": 0.13, "bader_charges_e": {"Si1": 0.7, "H2": -0.6, "Si3": 1.79, "H4": -0.64, "H5": -0.49, "H6": -0.63}, "work_function_eV": {"clean": 5.01, "with_it": 4.88}, "d_band_centre_of_the_bonded_atoms_when_clean_eV": -1.77, "largest_move_of_a_slab_atom_Å": 0.21, "wavenumbers_cm-1": "118 173 252 258 300 318 435 466 495 563 621 735 894 1145 1459 2070 2081 2125", "poses_and_their_eV_above_it_on_the_structures_mesh": [["Si to 1 Ni and 2 Si; Si to 2 Ni; H to 1 Ni", 0.0], ["Si to 2 Si; Si to 2 Ni; H to 1 Ni (×2)", 0.32], ["Si to 1 Ni and 2 Si; H to 1 Ni", 0.35], ["Si to 2 Ni and 1 Si; Si to 2 Ni; H to 1 Ni", 0.5]], "structure_Å": "Si1 0.00 0.00 1.52; H2 0.16 -0.27 2.99; Si3 -1.96 1.63 2.03; H4 -0.89 2.37 2.79; H5 -2.94 2.95 1.66; H6 -2.83 0.98 3.05; Si(s) 1.57 1.01 0.10; Si(s) -0.49 -1.68 0.05; Ni(s) -1.96 0.19 0.13; Ni(s) -2.60 2.71 0.09"}, "run_times": ["a search for a fragment's poses with the learned potential PET-MAD (86 atoms): 207 s on 16 vCPUs (AMD EPYC).", "relaxations with a learned potential, and not DFT (86 atoms): 12 s on one shared H100.", "rev-vdW-DF2 relaxation of a slab, 6 runs (80 to 86 atoms): 40 to 471 s each on 16 vCPUs (Intel Xeon).", "rev-vdW-DF2 single point on a slab, with a search for lower electronic states, 3 runs (80 to 86 atoms): 38 to 744 s each on 16 vCPUs (Intel Xeon).", "r²SCAN+rVV10 single point on a slab, with a search for lower electronic states, 2 runs (80 to 86 atoms): 223 to 477 s each on 16 vCPUs (Intel Xeon).", "optB88-vdW single point on a slab, with a search for lower electronic states, 2 runs (80 to 86 atoms): 35 to 40 s each on 16 vCPUs (AMD EPYC).", "RPBE single point on a slab, with a search for lower electronic states, 2 runs (80 to 86 atoms): 28 to 85 s each on 16 vCPUs (AMD EPYC, Intel Xeon).", "rev-vdW-DF2 force constants of an adsorbate by finite differences in the DFT code (86 atoms): 1,216 s on 16 vCPUs (Intel Xeon)."]}